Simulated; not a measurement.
{"formula": "LiFeSi2O6", "space_group": "P2_1/c", "property": "Bader charges", "method": {"name": "r²SCAN+U (U = 2.5 eV on Fe), with Bader's analysis of the density", "program": "our DFT code", "known_error": "In our tests on over 100 crystals, our DFT code's and VASP's mean charges of an element differed by 0.01 e in the median, and by about 0.3 e at most, in perchlorates, where our DFT code's match a calculation with all the electrons."}, "notes": ["Sites are numbered by element in the order of the structure's list, and are given only where an element's atoms differ by 0.05 e or more.", "A Bader charge is not an oxidation state: in a salt it's usually smaller, and in an alloy it also counts how the atoms share the space.", "Our own script averages the atoms' charges, and gives any maximum of the density on a bond between two like atoms of a non-metal or metalloid to those atoms.", "The remaining notes are on the crystal's structure and ground state.", "In our tests on oxides, the gap in r²SCAN with a U missed measured ones by 0.5 eV on average, and was about as often too wide as too narrow.", "r²SCAN+U can choose the wrong magnetic order, or give one to a crystal that really has none."], "values": {"mean_charges_e": {"Li": 0.92, "Fe": 2.0, "Si": 3.34, "O": -1.6}, "charges_of_unlike_sites_e": {"O1": -1.7, "O2": -1.55, "O3": -1.55, "O4": -1.55, "O5": -1.55, "O6": -1.69}, "mean_basin_volumes_Å3": {"Li": 3.4, "Fe": 7.6, "Si": 2.7, "O": 14.6}}, "structure": {"cell": {"a": 9.27, "b": 8.715, "c": 5.267, "beta": 102.19}, "sites": [["Li", "4e", 0.249, 0.002, 0.0143], ["Fe", "4e", 0.2502, 0.6467, 0.016], ["Si", "4e", 0.0484, 0.1612, 0.2684], ["Si", "4e", 0.4508, 0.1617, 0.7029], ["O", "4e", 0.1087, 0.2336, 0.0245], ["O", "4e", 0.1167, 0.5081, 0.8016], ["O", "4e", 0.1321, 0.6666, 0.2975], ["O", "4e", 0.3682, 0.6647, 0.733], ["O", "4e", 0.3762, 0.5014, 0.2348], ["O", "4e", 0.3957, 0.2206, 0.4042]], "relaxed_in": "r²SCAN+U (U = 2.5 eV on Fe)", "starting_structure": "a measured one from the Crystallography Open Database"}, "ground_state": {"method": "r²SCAN+U", "program": "our DFT code", "energy_above_hull_meV_per_atom": 0, "magnetic_order": "antiferromagnetic"}, "run_times": {"this_property": ["Our DFT code, r²SCAN+U single point with Bader charges (40 atoms, 96 k-points, spin-polarised): 1.8 min on 16 vCPUs (AMD EPYC)."]}}